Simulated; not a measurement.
{"formula": "GdCo5", "space_group": "P6/mmm", "property": "Mössbauer parameters", "of": {"nucleus": "155Gd"}, "method": {"name": "r²SCAN", "program": "dft", "known_error": "In our tests its isomer shifts missed 17 measured ones by 0.02 mm/s on average, of a range of 0.7."}, "notes": ["The parameters are for atoms at rest. Velocities are for the γ ray of 86.5 keV. The coupling is eQVzz, for the ground level's tabulated quadrupole moment Q of +1270 mb (Stone, IAEA, INDC(NDS)-0833, 2021).", "The isomer shift is against a source in SmPd₃, from the density at the nucleus by a straight line that is fitted to the measured shifts of 17 sites. Thirteen of those sites are in closely related silicides, and none is in an oxide. In our tests on three metals, Vzz was 0.4 to 1.6 times the measured one.", "Spin–orbit coupling is left out, which can move the gradients at and beside Gd. In our tests it moved some heavy elements' by next to nothing, and Bi's in Bi₂Se₃ by over half.", "The gradients are those of the magnetic state, whose order, uneven filling of the orbitals or slight distortion can give a site a gradient or an asymmetry that the structure's symmetry forbids.", "The remaining notes are on the crystal's structure and ground state.", "r²SCAN can give a metal moments that are too large, or that the real one lacks, and can choose the wrong order."], "caution": "The crystal's structure or ground state is in some doubt; see the notes after the results.", "structure": {"cell": {"a": 5, "c": 3.874}, "sites": [["Gd", "1a", 0, 0, 0], ["Co", "2c", "1/3", "2/3", 0], ["Co", "3g", 0.5, 0, 0.5]], "relaxed_in": "r²SCAN", "starting_structure": "a measured one from the Crystallography Open Database"}, "values": {"sites": {"Gd": {"isomer_shift_mm_per_s": 0.2, "quadrupole_coupling_mm_per_s": 6.97, "Vzz_1e21_V_per_m2": 15.8, "asymmetry": 0.21, "Vzz_axis": "along c"}}}, "ground_state": {"method": "r²SCAN", "program": "dft", "energy_above_hull_meV_per_atom": 0, "magnetic_order": "ferrimagnetic"}, "notes_on_the_results": {"notes": ["No hyperfine field is given, since in our tests at Eu and Gd its contact part was 3 to 8 times the whole measured field.", "The remaining notes are on the crystal's structure and ground state.", "Learned potentials relaxed some other structures of this formula and put them higher, and DFT didn't calculate them, so one may still be lower.", "In its magnetic order, a distortion strains the crystal by up to 1.6% and shifts atoms by up to 0.06 Å, which is averaged out in the structure that is given.", "The search for the ground state has two passes, and its times and messages cover both. That descent is used where it ends clearly lower. The competing phases had no such descent, so a magnetic one may have a lower state too, which would raise the crystal against it.", "The filling of the orbitals can lower the symmetry, and so split sites and k-points that would be equivalent. The space group, polarity and names of k-points here are those of the structure with any slight distortion averaged out. To within 0.01 Å, the relaxed atoms themselves have the space group Cmmm."]}, "run_times": {"this_property": ["r²SCAN single point with electric field gradients, 2 runs (6 atoms, spin-polarised): 3.7 min (2,400 k-points) and 6.5 min (4,608 k-points) on 4 vCPUs (Intel Xeon)."]}}